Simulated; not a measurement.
{"subject": "A step of wet etching: the Si–H bond of Si(OSiH₃)(SiH₃)₂–H, attacked in water by water, helped by NH₃, with 3 further water molecules", "context": "The cluster is a free molecule that stands for one site of silicon's native oxide, with no lattice to hold it. The etchant is met in ammonia and the SC-1 clean. Clusters and etchants are crossed systematically, so this needn't be a workable etch, and one step's rate isn't a film's etch rate.", "cluster_smiles": "[SiH3]O[Si:1]([SiH3])([SiH3])[H:2]", "etchant_smiles": "[OH2:3].N", "numbered_atoms": "1 is the centre, 2 leaves it, and 3 or an atom like it attacks. Protons on N, O, S and halogens are free to move, so the names are of the starting forms.", "total_charge": 0, "method": {"search": "A learned potential (OrbMol-v2), with a correction for the solvent that we fitted to DFT, searched at random for the complexes, intermediates and saddles, with protons passing directly or by way of the other molecules. It kept only paths on which the named etchant breaks the named bond, though a water may bind the centre too, and which leave the cluster's other bonds whole. So an attack by another of the molecules, on another bond or on a capping group may be faster. Most of that search ran on a quicker network that we taught to copy the potential, which then refined the lowest. All structures are closed shells, so no path by way of radicals, or of the solid's own electrons and holes, was searched.", "structures_and_vibrations": "B3LYP-D4 in PySCF, in a C-PCM continuum of water with SMD's radii (but at least 2 Å for metals), then converged the lowest candidates, followed each saddle downhill to both its ends by relaxations in short steps, and gave the vibrations, by differences of its forces. Its basis is def2-SVP on H to F, and def2-TZVP on heavier atoms without the main groups' f functions, with diffuse functions on N, chalcogens and halogens. Every structure, vibration and energy here is from DFT or beyond. ", "energies": "Final energies are single points by PySCF, in the def2-TZVPD basis with density fitting, in SMD's continuum of water at 25 °C, with SMD18's radii for Br and I and at least 2 Å for each metal. Elements past Kr have def2's scalar-relativistic core potentials, and there is no other relativity, no spin–orbit coupling and no counterpoise correction. The second continuum is C-PCM, with 1.2 times the van der Waals radii (1.32 Å for H, and at least 2.4 Å for metals) and no surface tensions. The values in a vacuum are on the same structures. There most ions with two or more negative charges don't bind their last electrons, which only the basis holds in. CCSD(T) is a composite estimate of its basis limit in a vacuum, with ωB97M-V's solvation energy added: Hartree–Fock in quadruple zeta, MP2's correlation extrapolated from triple and quadruple zeta (both by PySCF), and Psi4's DLPNO-CCSD(T) less its local MP2 in triple zeta, with its normal cut-offs, but for a tight one on pairs and looser ones on triples. The bases are jun-cc-pV(n+d)Z for H, B to F and Al to Cl, cc-pwCVnZ for the d block, and aug-cc-pwCVnZ less its highest diffuse shell for the heavier p block, with core potentials from Cu on. The d block's outer cores and the heavier p block's d shells are correlated, and other cores are frozen. On 14 small reactions of ours, the local approximation was 0.014 eV (0.6% of their mean size) from canonical CCSD(T) on average, and at most 0.04 eV (3%), and bound every complex a little too weakly.", "charges_and_bond_orders": "Charges, Wiberg's bond orders (both in intrinsic atomic orbitals) and frontier levels are ωB97M-V's in SMD. Atoms are numbered by their lines in that point's own structure, and angles are in degrees.", "free_energies": "A free energy adds to each method's energy the zero-point and thermal terms of a rigid rotor and harmonic oscillator, with Grimme's free-rotor entropy for soft modes, at 1 mol/L. Each state is the lowest arrangement that was found for it, with no symmetry number or entropy of conformers, so values are for one bond. Changes of conformer and of hydrogen bonds, the moves of protons away from an intermediate's centre or within the reactants' and products' complexes, and a metal's uptake of water are all taken to be fast.", "barriers_and_rates": "The barrier is the largest rise in free energy along the path, from the separate reactants, their complex, or any intermediate that is reached before that rise's top. B3LYP-D4, with estimated thermal terms, judges which minima off the path are so reached. But where such a minimum seemed deep enough to raise the barrier, and its way in lay within about 30 kJ/mol of that top, ωB97M-V at 25 °C settles it for all methods. Every method's barrier is along the path that is lowest by ωB97M-V, which needn't be its own lowest. Rates are Eyring's, with no tunnelling or recrossing. The continuum is that of pure water at 25 °C at every temperature, which is a rough stand-in for a hot or concentrated bath, and its own entropy is counted in the energy. Bringing molecules together costs a gas's entropy here, so a barrier from the separate reactants probably grows too fast with temperature, by roughly 15 kJ/mol in 100 K, and these rates give no reliable activation energy."}, "known_errors": "These calculations missed their check against measurements, in every method. On 31 measured rates of molecules in water, ωB97M-V's barriers are 13 kJ/mol (17%) off on average, which is over a hundredfold in rate. It orders 49 of 53 clearly different pairs of molecules' rates rightly, but its differences are about as far off as the measured ones are large. Against 19 etch rates of Si, Ge and their compounds, each taken as one site's barrier, it's 27 kJ/mol (30%) off, and orders only 16 of 21 clear pairs rightly, so it doesn't predict selectivities. Its 22 activation energies are 30 kJ/mol (51%) too low on average. No molecule tested an oxidation, fluoride's attack on Si, or any bond of Si or Ge but Si–O, and nothing tested HfO₂, ZrO₂, a low-k film or any III–V compound but AlN. For Si–Si and Si–H bonds, ωB97M-V's barriers are 4 kJ/mol (5%) off on average against five etch rates of silicon, in baths with no oxidant. Water's own path also runs in such a bath, so a barrier above water's doesn't mean that this etchant slows the step. In our own tests, three new searches in place of the one, with an earlier and less thorough way of following them up, moved 102 barriers by 4 kJ/mol (6%) on average, 13 of them by over 10, and by at most 26. Converging and vibrating the structures again in a triple-zeta basis on every atom moved 21 smaller cases' barriers by 1.2 kJ/mol (1.4%) on average, and by at most 4. The forces leave out the grid's response. Adding it, on a finer grid, moved 34 structures' free energies by 0.3 kJ/mol on average (0.4% of a typical barrier), and by at most 3.", "separate_reactants": {"about": "The zero of every level is the cluster alone at 1 mol/L, and the etchant together with its waters at 1 mol/L, each in the continuum.", "cluster": {"centre": "Si3", "centre's_charge": 0.69, "centre's_neighbours": [{"atoms": "Si3–H9", "group": "H, which leaves", "length_ang": 1.487, "bond_order": 0.92, "charge": -0.14}, {"atoms": "Si3–O2", "group": "O(Si)", "length_ang": 1.66, "bond_order": 0.72, "charge": -1.01, "hydrogen_bonds_accepted": 0, "angle_from_the_leaving_atom": 107}, {"atoms": "Si3–Si4", "group": "SiH₃", "length_ang": 2.354, "bond_order": 0.96, "charge": 0.35, "angle_from_the_leaving_atom": 109}, {"atoms": "Si3–Si5", "group": "SiH₃", "length_ang": 2.353, "bond_order": 0.96, "charge": 0.36, "angle_from_the_leaving_atom": 110}], "highest_filled_eV": -9.36, "lowest_empty_eV": 0.817}, "etchant_with_its_waters": {"molecules": "NH₃ + 4 H₂O", "highest_filled_eV": -10.638, "imaginary_modes_counted_as_real_per_cm": ["34i"]}}, "mechanism": "associative: the centre takes a new group, and the bond breaks afterwards", "lowest_path_found": [{"point": "the reactants' complex", "molecules": "Si₄H₁₀O + NH₃ + 4 H₂O", "free_energy_at_25_C_kJ_per_mol": {"ωB97M-V": 30.6, "PBE0-D3(BJ)": 28.6, "r²SCAN-D4": 29.5, "LC-ωPBE-D3(BJ)": 29.5, "ωB97M-V in C-PCM": 38.3}, "energy_without_thermal_terms_by_ωB97M-V_kJ_per_mol": -29.2, "centre": "Si3", "centre's_charge": 0.66, "centre's_neighbours": [{"atoms": "Si3–H6", "group": "H, which leaves", "length_ang": 1.489, "bond_order": 0.91, "charge": -0.14}, {"atoms": "Si3–O2", "group": "O(Si)", "length_ang": 1.672, "bond_order": 0.7, "charge": -0.99, "hydrogen_bonds_accepted": 1, "angle_from_the_leaving_atom": 108}, {"atoms": "Si3–Si4", "group": "SiH₃", "length_ang": 2.351, "bond_order": 0.97, "charge": 0.37, "angle_from_the_leaving_atom": 109}, {"atoms": "Si3–Si5", "group": "SiH₃", "length_ang": 2.355, "bond_order": 0.97, "charge": 0.36, "angle_from_the_leaving_atom": 109}]}, {"point": "saddle 1", "what": "Between the two ends of its descents, Si3–O11 forms and H23 moves from O11 to N8.", "unstable_mode_per_cm": "910i", "that_mode_mostly_changes": ["O11–H23", "N8–H23"], "free_energy_at_25_C_kJ_per_mol": {"ωB97M-V": 45.9, "PBE0-D3(BJ)": 44.1, "r²SCAN-D4": 40.7, "LC-ωPBE-D3(BJ)": 42.0, "ωB97M-V in C-PCM": 51.5}, "energy_without_thermal_terms_by_ωB97M-V_kJ_per_mol": -8.8, "centre": "Si3", "centre's_charge": 0.65, "centre's_neighbours": [{"atoms": "Si3–H6", "group": "H, which leaves", "length_ang": 1.477, "bond_order": 0.92, "charge": -0.14}, {"atoms": "Si3–O2", "group": "O(Si)", "length_ang": 1.745, "bond_order": 0.57, "charge": -1.01, "hydrogen_bonds_accepted": 1, "angle_from_the_leaving_atom": 97}, {"atoms": "Si3–Si4", "group": "SiH₃", "length_ang": 2.343, "bond_order": 0.97, "charge": 0.37, "angle_from_the_leaving_atom": 117}, {"atoms": "Si3–Si5", "group": "SiH₃", "length_ang": 2.344, "bond_order": 0.97, "charge": 0.35, "angle_from_the_leaving_atom": 118}, {"atoms": "Si3–O11", "group": "OH₂", "length_ang": 2.305, "bond_order": 0.22, "charge": -0.8, "hydrogen_bonds_accepted": 1, "angle_from_the_leaving_atom": 76}], "other_changing_bonds": [{"atoms": "N8–H23", "length_ang": 1.279, "bond_order": 0.45}, {"atoms": "O11–H23", "length_ang": 1.226, "bond_order": 0.42}]}, {"point": "intermediate 1", "what": "an adduct", "molecules": "Si₄H₁₁O₂⁻ + NH₄⁺ + 3 H₂O", "free_energy_at_25_C_kJ_per_mol": {"ωB97M-V": 38.1, "PBE0-D3(BJ)": 38.6, "r²SCAN-D4": 36.2, "LC-ωPBE-D3(BJ)": 35.5, "ωB97M-V in C-PCM": 44.2}, "energy_without_thermal_terms_by_ωB97M-V_kJ_per_mol": -31.4, "centre": "Si3", "centre's_charge": 0.7, "centre's_neighbours": [{"atoms": "Si3–H6", "group": "H, which leaves", "length_ang": 1.484, "bond_order": 0.9, "charge": -0.17}, {"atoms": "Si3–O2", "group": "O(Si)", "length_ang": 1.853, "bond_order": 0.46, "charge": -1.03, "hydrogen_bonds_accepted": 1, "angle_from_the_leaving_atom": 89}, {"atoms": "Si3–Si4", "group": "SiH₃", "length_ang": 2.353, "bond_order": 0.95, "charge": 0.34, "angle_from_the_leaving_atom": 119}, {"atoms": "Si3–Si5", "group": "SiH₃", "length_ang": 2.356, "bond_order": 0.94, "charge": 0.32, "angle_from_the_leaving_atom": 120}, {"atoms": "Si3–O11", "group": "OH", "length_ang": 1.91, "bond_order": 0.42, "charge": -0.86, "hydrogen_bonds_accepted": 2, "angle_from_the_leaving_atom": 85}]}, {"point": "saddle 2", "what": "Between the two ends of its descents, Si3–H6 breaks and H25 moves from N8 to H6.", "unstable_mode_per_cm": "1055i", "that_mode_mostly_changes": ["H6–H25", "N8–H25"], "free_energy_at_25_C_kJ_per_mol": {"ωB97M-V": 67.4, "PBE0-D3(BJ)": 56.6, "r²SCAN-D4": 47.5, "LC-ωPBE-D3(BJ)": 64.7, "ωB97M-V in C-PCM": 72.8}, "energy_without_thermal_terms_by_ωB97M-V_kJ_per_mol": 10.0, "centre": "Si3", "centre's_charge": 0.98, "centre's_neighbours": [{"atoms": "Si3–H6", "group": "H₂, which leaves", "length_ang": 2.046, "bond_order": 0.2, "charge": -0.32}, {"atoms": "Si3–O2", "group": "O(Si)", "length_ang": 1.691, "bond_order": 0.66, "charge": -0.99, "hydrogen_bonds_accepted": 1, "angle_from_the_leaving_atom": 82}, {"atoms": "Si3–Si4", "group": "SiH₃", "length_ang": 2.333, "bond_order": 0.94, "charge": 0.34, "angle_from_the_leaving_atom": 73}, {"atoms": "Si3–Si5", "group": "SiH₃", "length_ang": 2.337, "bond_order": 0.93, "charge": 0.33, "angle_from_the_leaving_atom": 73}, {"atoms": "Si3–O9", "group": "OH", "length_ang": 1.694, "bond_order": 0.67, "charge": -0.9, "hydrogen_bonds_accepted": 1, "angle_from_the_leaving_atom": 176}], "other_changing_bonds": [{"atoms": "H6–H25", "length_ang": 1.064, "bond_order": 0.38}, {"atoms": "N8–H25", "length_ang": 1.257, "bond_order": 0.48}], "other_imaginary_modes_counted_as_real_per_cm": ["46i"]}, {"point": "the products' complex", "molecules": "Si₄H₉O₂⁻ + NH₄⁺ + H₂ + 3 H₂O", "free_energy_at_25_C_kJ_per_mol": {"ωB97M-V": -57.0, "PBE0-D3(BJ)": -57.3, "r²SCAN-D4": -69.0, "LC-ωPBE-D3(BJ)": -59.1, "ωB97M-V in C-PCM": -52.5}, "energy_without_thermal_terms_by_ωB97M-V_kJ_per_mol": -93.2, "centre": "Si3", "centre's_charge": 1.08, "centre's_neighbours": [{"atoms": "Si3–H6", "group": "H₂, which leaves", "length_ang": 4.576, "bond_order": 0, "charge": 0.0}, {"atoms": "Si3–O2", "group": "O(Si)", "length_ang": 1.672, "bond_order": 0.68, "charge": -1.01, "hydrogen_bonds_accepted": 0}, {"atoms": "Si3–Si4", "group": "SiH₃", "length_ang": 2.361, "bond_order": 0.9, "charge": 0.29}, {"atoms": "Si3–Si5", "group": "SiH₃", "length_ang": 2.361, "bond_order": 0.9, "charge": 0.29}, {"atoms": "Si3–O11", "group": "O", "length_ang": 1.608, "bond_order": 0.91, "charge": -1.02, "hydrogen_bonds_accepted": 3}], "imaginary_modes_counted_as_real_per_cm": ["8i"]}], "barrier": {"at_25_C_kJ_per_mol": {"ωB97M-V": 67.4, "PBE0-D3(BJ)": 56.6, "r²SCAN-D4": 47.5, "LC-ωPBE-D3(BJ)": 64.7, "ωB97M-V in C-PCM": 72.8}, "range_over_the_methods_kJ_per_mol": 25.3, "that_range_as_percent_of_ωB97M-V's_barrier": 38, "by_ωB97M-V_it_runs": "from the separate reactants to saddle 2", "its_parts_by_ωB97M-V_kJ_per_mol": {"energy_in_a_vacuum": 27.2, "the_continuum": -17.2, "zero_point_energy": -1.1, "thermal_enthalpy": -2.8, "minus_T_times_entropy": 61.4}, "the_same_rise_by_the_structures'_B3LYP-D4_kJ_per_mol": 77.5}, "rates": [{"celsius": 25, "barrier_by_ωB97M-V_kJ_per_mol": 67.4, "log10_of_the_rate_per_second_with_1_mol_per_L_of_etchant": {"ωB97M-V": 1.0, "PBE0-D3(BJ)": 2.9, "r²SCAN-D4": 4.5, "LC-ωPBE-D3(BJ)": 1.5, "ωB97M-V in C-PCM": 0.0}, "log10_of_the_dilute_rate_constant_from_the_separate_reactants_by_ωB97M-V_L_per_mol_s": 1.0}, {"celsius": 80, "barrier_by_ωB97M-V_kJ_per_mol": 78.6, "log10_of_the_rate_per_second_with_1_mol_per_L_of_etchant": {"ωB97M-V": 1.2, "PBE0-D3(BJ)": 2.8, "r²SCAN-D4": 4.2, "LC-ωPBE-D3(BJ)": 1.6, "ωB97M-V in C-PCM": 0.4}}], "net_reaction": {"about": "That bond's reaction with the neutral reagent, between separate molecules in the continuum with no explicit water, each at 1 mol/L but for water, which is pure. Against eight measured equilibria, ωB97M-V's net reactions are 28 kJ/mol (109%) too favourable for the four in which HF replaces a borate's OH, and 6 (47%) off on average for the rest.", "smiles": "O + [SiH3]O[SiH]([SiH3])[SiH3] >> O[Si]([SiH3])([SiH3])O[SiH3] + [H][H]", "free_energy_at_25_C_kJ_per_mol": {"ωB97M-V": -73.6, "PBE0-D3(BJ)": -65.1, "r²SCAN-D4": -77.5, "LC-ωPBE-D3(BJ)": -69.0, "CCSD(T)": -71.5, "ωB97M-V in C-PCM": -81.1}, "energy_without_thermal_terms_by_ωB97M-V_kJ_per_mol": -61.5}, "other_saddles_or_held_points": {"about": "These are the structures' own B3LYP-D4 energies, with no thermal terms, above the reactants' complex. None is on the paths above.", "list": [{"between": ["the products' complex", "an intermediate with the bond broken and a new group on the centre"], "is_a_saddle": true, "energy_kJ_per_mol": 47.7, "changing_bonds_ang": ["H–H 1.08", "O–H 1.18", "O–H 1.48", "O–H 1.04"]}, {"between": ["intermediate 1", "an intermediate with the bond broken and a new group on the centre"], "is_a_saddle": true, "energy_kJ_per_mol": 54.4, "changing_bonds_ang": ["Si–H 2.97"]}]}, "starts_in_the_search": 9676, "series": ["Si–H, with SiH₃ or OSiH₃ on the centre, in which what changes is the number of OSiH₃ groups on the centre", "Si(OSiH₃)(SiH₃)₂–H with each etchant"], "structures_ang": {"the separate cluster": ["Si -1.988 0.115 1.607", "O -0.361 0.259 1.408", "Si 0.910 0.146 0.347", "Si 0.977 -1.999 -0.621", "Si 0.717 1.803 -1.314", "H -2.421 -1.257 1.243", "H -2.692 1.095 0.742", "H -2.300 0.384 3.029", "H 2.152 0.371 1.133", "H 2.162 -2.101 -1.514", "H 1.068 -3.056 0.421", "H -0.248 -2.240 -1.430", "H 0.690 3.165 -0.717", "H -0.537 1.604 -2.089", "H 1.871 1.711 -2.247"], "the reactants' complex": ["Si 0.731 -1.703 -1.057", "O -0.683 -1.271 -0.306", "Si -2.272 -0.914 -0.683", "Si -2.964 0.961 0.557", "Si -2.522 -0.519 -2.991", "H -3.105 -2.088 -0.303", "O 2.547 -1.621 2.844", "N 0.686 2.044 -1.332", "O 3.588 0.615 1.641", "O 1.128 1.719 1.385", "O -0.019 -0.646 2.438", "H 0.848 -3.180 -1.075", "H 0.717 -1.187 -2.447", "H 1.852 -1.114 -0.297", "H -2.797 0.742 2.017", "H -2.190 2.165 0.159", "H -4.403 1.203 0.269", "H -3.959 -0.253 -3.265", "H -1.728 0.666 -3.408", "H -2.088 -1.691 -3.796", "H 2.742 -2.383 2.279", "H 3.008 -0.857 2.414", "H 0.887 3.028 -1.524", "H 1.313 1.503 -1.932", "H -0.262 1.873 -1.673", "H 2.721 1.095 1.536", "H 4.117 1.169 2.235", "H 0.633 0.942 1.728", "H 0.924 1.776 0.405", "H -0.307 -1.002 1.577", "H 0.856 -1.070 2.604"], "saddle 1": ["Si 2.406 0.653 2.677", "O 1.005 0.402 1.854", "Si 0.460 0.520 0.201", "Si 1.342 2.564 -0.530", "Si 1.444 -1.390 -0.738", "H -0.987 0.485 0.490", "O -2.309 2.659 -2.106", "N -2.252 -1.169 -1.852", "O -0.773 -1.445 2.931", "O -2.094 -2.610 0.784", "O -0.515 0.632 -1.885", "H 2.520 -0.377 3.739", "H 3.574 0.550 1.765", "H 2.410 1.998 3.306", "H 0.278 3.594 -0.682", "H 2.346 3.109 0.430", "H 2.023 2.413 -1.844", "H 2.392 -2.046 0.207", "H 2.211 -1.034 -1.963", "H 0.434 -2.410 -1.131", "H -1.616 1.952 -2.026", "H -1.910 3.437 -1.689", "H -1.355 -0.260 -1.915", "H -2.224 -1.642 -0.934", "H -2.112 -1.879 -2.576", "H -3.187 -0.775 -1.982", "H -0.264 -2.099 3.433", "H -1.587 -3.404 0.557", "H -1.594 -2.203 1.532", "H 0.042 0.562 -2.675", "H -0.108 -0.788 2.623"], "intermediate 1": ["Si 2.039 0.836 2.755", "O 0.705 0.638 1.833", "Si 0.395 0.606 0.007", "Si 1.429 2.670 -0.448", "Si 1.575 -1.410 -0.305", "H -1.062 0.580 0.288", "O -2.018 2.321 -2.562", "N -2.028 -1.427 -1.992", "O -1.051 -1.238 2.717", "O -2.356 -2.436 0.621", "O -0.133 0.524 -1.827", "H 3.281 0.784 1.936", "H 2.017 2.142 3.468", "H 2.113 -0.242 3.778", "H 0.405 3.692 -0.819", "H 2.219 3.246 0.679", "H 2.352 2.562 -1.616", "H 2.343 -1.878 0.884", "H 2.545 -1.301 -1.435", "H 0.642 -2.515 -0.677", "H -1.723 3.178 -2.220", "H -1.301 1.687 -2.295", "H -1.277 -0.677 -2.007", "H -2.143 -1.795 -1.017", "H -1.761 -2.197 -2.614", "H -2.917 -1.034 -2.318", "H -0.534 -1.884 3.222", "H -1.852 -2.007 1.358", "H -2.089 -3.368 0.647", "H 0.581 0.487 -2.482", "H -0.396 -0.546 2.440"], "saddle 2": ["Si -0.900 1.341 1.676", "O -0.806 -0.014 0.726", "Si 0.342 -0.451 -0.436", "Si 0.292 0.864 -2.362", "Si 2.445 -0.850 0.501", "H 1.124 1.371 0.072", "O -2.861 -1.984 -1.932", "N 2.298 3.351 0.370", "O -0.285 -1.933 -0.964", "O -3.044 -1.743 0.885", "O -1.102 -3.729 0.971", "H 0.271 1.482 2.571", "H -2.112 1.138 2.511", "H -1.083 2.573 0.874", "H -0.562 2.065 -2.147", "H -0.231 0.178 -3.582", "H 1.669 1.334 -2.680", "H 2.853 -2.289 0.546", "H 2.516 -0.344 1.899", "H 3.479 -0.133 -0.296", "H -1.900 -1.934 -1.705", "H -3.052 -1.154 -2.394", "H 2.456 3.530 1.367", "H 3.205 3.286 -0.101", "H 1.659 2.280 0.213", "H -0.435 -2.627 -0.278", "H 1.775 4.137 -0.027", "H -3.207 -1.850 -0.078", "H -2.311 -1.092 0.902", "H -1.871 -3.119 1.086", "H -0.619 -3.684 1.810"], "the products' complex": ["Si 0.136 2.852 0.773", "O -1.080 1.746 0.776", "Si -1.340 0.108 0.562", "Si -2.918 -0.046 -1.188", "Si -2.214 -0.666 2.615", "H -0.316 -2.129 -3.295", "O 2.119 -0.478 1.813", "N 1.678 0.025 -1.784", "O 0.012 -3.281 -0.336", "O 3.690 0.892 0.049", "O 0.025 -0.657 0.196", "H -0.473 4.200 0.864", "H 1.039 2.643 1.931", "H 0.929 2.756 -0.477", "H -4.181 0.678 -0.867", "H -3.280 -1.462 -1.476", "H -2.374 0.542 -2.446", "H -1.223 -0.479 3.714", "H -3.459 0.053 3.010", "H -2.543 -2.118 2.552", "H 1.842 0.034 2.587", "H 1.294 -0.559 1.245", "H 2.501 0.414 -1.275", "H 1.962 -0.784 -2.344", "H 1.285 0.739 -2.406", "H -0.295 -3.346 -1.252", "H 3.627 1.842 0.228", "H -0.558 -1.410 -3.354", "H 3.166 0.458 0.771", "H 0.952 -0.265 -1.048", "H -0.002 -2.303 -0.139"]}, "run_times": ["search by a learned potential (OrbMol-v2) plus a model of solvation (31 atoms): 687 s on 32 vCPUs (AMD EPYC).", "convergence of saddles, with the descents to their ends, by B3LYP-D4 in C-PCM water, in PySCF, 4 runs (31 atoms): 587 to 1,245 s each on 8 vCPUs (AMD EPYC).", "relaxation of the lowest candidates by B3LYP-D4 in C-PCM water, in PySCF, 3 runs (31 atoms): 505 to 817 s each on 8 vCPUs (AMD EPYC, Intel Xeon).", "vibrations by B3LYP-D4 in C-PCM water, in PySCF, 5 runs (31 atoms): 535 to 887 s each on 32 vCPUs (AMD EPYC, Intel Xeon).", "def2-TZVPD single points in PySCF, in four functionals in SMD water, and in ωB97M-V also in C-PCM and a vacuum, 12 runs (2 to 31 atoms): 5 to 1,405 s each on 4 vCPUs (AMD EPYC, Intel Xeon).", "search by a learned potential (OrbMol-v2) plus a model of solvation, 3 runs (15 to 16 atoms): 137 to 433 s each on 16 vCPUs (AMD EPYC).", "relaxation of the lowest candidates by B3LYP-D4 in C-PCM water, in PySCF, 5 runs (2 to 16 atoms): 12 to 224 s each on 4 vCPUs (AMD EPYC).", "vibrations by B3LYP-D4 in C-PCM water, in PySCF, 2 runs (15 to 16 atoms): 168 to 179 s each on 16 vCPUs (Intel Xeon).", "vibrations by B3LYP-D4 in C-PCM water, in PySCF, 3 runs (2 to 16 atoms): 4 to 267 s each on 4 vCPUs (AMD EPYC).", "search by a learned potential (OrbMol-v2) plus a model of solvation, 2 runs (2 to 3 atoms): 10 to 13 s each on 4 vCPUs (AMD EPYC)."]}